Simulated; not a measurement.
{"formula": "Ta5B6", "space_group": "Cmmm", "property": "phonon spectrum", "method": {"name": "harmonic phonons by finite displacements in r²SCAN", "program": "The DFT code for the forces and phonopy 4.13 for the interpolation, with our own scripts for the force constants and sums", "known_error": "In our tests on crystals that r²SCAN makes metals without moments, the entropy at 298 K was typically 2% from the measured one and at worst 13% too low (13 crystals), the highest optical frequency at Γ, without any longitudinal shift, typically 4% and at worst 14% (14), and the zone's boundary wasn't tested."}, "notes": ["The force constants are from frozen waves at 21 distinct wavevectors, on a superlattice that is at least 12 Å across.", "The electrons are smeared by 0.15 eV, which weakens any anomaly that comes from the Fermi surface.", "The sums over the modes are given whether or not the crystal survives to each temperature, and leave out anharmonicity, thermal expansion and the electrons' part.", "The k-points can move a metal's low modes far: in our tests a denser mesh raised one by half in one metal, and made a large imaginary one real in another.", "An instability that the Fermi surface causes between the calculated wavevectors could be missed, as could a weak one to a uniform strain.", "The Debye temperature is that of a Debye spectrum with the same mean frequency, and can lie far from the usual one, which rests on the sound waves.", "The dispersion's lines are in the reciprocal axes of the conventional cell, and run from Γ up to the wave that doubles the primitive cell.", "Wavevectors q are in the reciprocal axes of the conventional cell. After ≡ comes the shortest equivalent one.", "The values leave out spin–orbit coupling."], "values": {"has_imaginary_modes": false, "highest_frequency_cm-1": 781, "optical_frequencies_at_gamma_cm-1": [108, 110, 110, 119, 159, 160, 164, 166, 167, 172, 212, 215, 450, 477, 489, 503, 507, 539, 549, 554, 560, 576, 585, 588, 590, 600, 662, 673, 694, 780], "frequencies_at_zone_boundary_cm-1": {"q = (1, 0, 0) ≡ (0, 1, 0)": [57, 58, 62, 62, 93, 94, 140, 149, 151, 153, 165, 171, 192, 204, 210, 450, 469, 489, 503, 507, 541, 547, 553, 558, 570, 581, 587, 588, 593, 662, 675, 690, 779], "q = (1/2, 1/2, 1/2)": [142, 165, 167, 178, 178, 178, 180, 182, 184, 184, 191, 200, 203, 210, 211, 488, 528, 528, 543, 544, 599, 601, 615, 624, 634, 634, 636, 637, 644, 657, 692, 692, 768], "q = (1, 0, 1/2) ≡ (0, 1, 1/2)": [144, 147, 154, 160, 161, 165, 169, 174, 177, 179, 181, 185, 190, 192, 194, 461, 461, 462, 484, 493, 493, 566, 604, 612, 627, 632, 640, 643, 662, 672, 687, 700, 761], "q = (0, 0, 1/2)": [148, 148, 159, 160, 161, 162, 170, 170, 179, 182, 185, 186, 189, 192, 195, 460, 462, 464, 485, 493, 497, 568, 605, 612, 627, 632, 642, 644, 662, 674, 686, 700, 762], "q = (1/2, 1/2, 0)": [150, 152, 154, 162, 165, 166, 168, 168, 169, 172, 187, 204, 211, 222, 223, 498, 500, 513, 515, 555, 561, 566, 566, 567, 586, 586, 659, 659, 668, 670, 684, 730, 769]}, "dispersion_cm-1": {"(ζ, 0, 0)": {"ζ = 0": [0, 0, 0, 108, 109, 110, 119, 159, 160, 164, 166, 167, 172, 212, 215, 450, 477, 489, 503, 507, 539, 549, 554, 560, 576, 585, 589, 590, 600, 662, 673, 694, 780], "ζ = 1/2": [150, 152, 154, 164, 165, 165, 166, 168, 169, 173, 187, 205, 211, 222, 223, 498, 500, 514, 515, 555, 561, 566, 566, 567, 586, 586, 658, 660, 668, 670, 684, 730, 769], "ζ = 1": [57, 58, 62, 62, 93, 94, 140, 149, 151, 153, 165, 171, 192, 204, 210, 450, 469, 489, 503, 507, 541, 547, 553, 558, 570, 581, 587, 588, 593, 662, 675, 690, 779]}, "(0, ζ, 0)": {"ζ = 0": [0, 0, 0, 108, 109, 110, 119, 159, 160, 164, 166, 167, 172, 212, 215, 450, 477, 489, 503, 507, 539, 549, 554, 560, 576, 585, 589, 590, 600, 662, 673, 694, 780], "ζ = 1/2": [29, 32, 48, 84, 89, 129, 131, 134, 157, 161, 166, 173, 182, 209, 213, 450, 474, 489, 503, 507, 540, 547, 554, 559, 572, 586, 586, 588, 596, 662, 674, 691, 781], "ζ = 1": [57, 58, 62, 62, 93, 94, 140, 149, 151, 153, 165, 171, 192, 204, 210, 450, 469, 489, 503, 507, 541, 547, 553, 558, 570, 581, 587, 588, 593, 662, 675, 690, 779]}, "(0, 0, ζ)": {"ζ = 0": [0, 0, 0, 108, 109, 110, 119, 159, 160, 164, 166, 167, 172, 212, 215, 450, 477, 489, 503, 507, 539, 549, 554, 560, 576, 585, 589, 590, 600, 662, 673, 694, 780], "ζ = 1/4": [103, 104, 129, 129, 135, 138, 141, 169, 170, 173, 173, 181, 181, 203, 204, 456, 467, 486, 490, 492, 519, 571, 581, 589, 597, 599, 607, 617, 628, 666, 683, 685, 772], "ζ = 1/2": [148, 148, 159, 160, 161, 162, 170, 170, 179, 182, 185, 186, 189, 192, 195, 460, 462, 464, 485, 493, 497, 568, 605, 612, 627, 632, 642, 644, 662, 674, 686, 700, 762]}}, "density_of_states": {"bin_width_cm-1": 40, "percent_of_modes": [0, 1, 2, 11, 25, 6, 0, 0, 0, 0, 0, 3, 8, 6, 13, 10, 6, 5, 1, 3]}, "mean_frequency_cm-1": 401, "mean_frequency_by_element_cm-1": {"Ta": 173, "B": 592}, "debye_temperature_of_the_mean_frequency_K": 770, "widest_gap_cm-1": 227, "branch_groups": [{"branches": 15, "range_cm-1": [0, 223], "kinetic_energy_percent": {"Ta": 99}}, {"branches": 17, "range_cm-1": [450, 731], "kinetic_energy_percent": {"B": 99}}, {"branches": 1, "range_cm-1": [761, 781], "kinetic_energy_percent": {"B": 100}}], "zero_point_energy_meV_per_atom": 74.6, "vibrational_free_energy_meV_per_atom": {"50 K": 75, "100 K": 73, "200 K": 65, "298 K": 51, "600 K": -28, "1000 K": -188}, "vibrational_entropy_J_per_K_mol_atoms": {"50 K": 0.7, "100 K": 4.1, "200 K": 11.2, "298 K": 17.5, "600 K": 32.0, "1000 K": 43.9}, "isochoric_heat_capacity_J_per_K_mol_atoms": {"50 K": 2.4, "100 K": 7.4, "200 K": 13.7, "298 K": 17.9, "600 K": 22.7, "1000 K": 24.1}, "isochoric_specific_heat_at_298_K_J_per_g_K": 0.203, "mean_on_site_force_constant_N_per_m": {"Ta": 347, "B": 228}, "rms_displacement_along_one_axis_at_298_K_Å": {"Ta": 0.042, "B": 0.06}, "rms_displacement_along_one_axis_at_0_K_Å": {"Ta": 0.024, "B": 0.053}, "rms_displacement_by_axis_at_298_K_Å": {"Ta": {"a": 0.041, "b": 0.041, "c": 0.043}, "B": {"a": 0.058, "b": 0.061, "c": 0.059}}}, "structure": {"cell": {"a": 3.142, "b": 22.657, "c": 3.288}, "sites": [["Ta", "2a", 0, 0, 0], ["Ta", "4i", 0, 0.3857, 0], ["Ta", "4j", 0, 0.1943, 0.5], ["B", "4i", 0, 0.2733, 0], ["B", "4j", 0, 0.0825, 0.5], ["B", "4j", 0, 0.4604, 0.5]], "relaxed_in": "r²SCAN", "starting_structure": "a measured one from the Crystallography Open Database"}, "ground_state": {"method": "r²SCAN", "program": "dft", "energy_above_hull_meV_per_atom": 0, "magnetic_order": "none"}, "notes_on_the_results": {"notes": ["The zone's boundary is listed only where a wave doubles the cell. The softest mode there has 93% of its kinetic energy on Ta, and moves the atoms mostly along a. Ta moves furthest."]}, "run_times": {"this_property": ["r²SCAN single point, 191 runs: from 18 s (11 atoms, 1,280 k-points) to 4.5 min (44 atoms, 320 k-points) on 16 vCPUs (AMD EPYC), summing to 7.8 h.", "phonopy, phonon spectrum and thermal properties from given force constants (11 atoms): 2 s on 4 vCPUs (AMD EPYC).", "phonopy, phonon density of states from given force constants (11 atoms): 2 s on 4 vCPUs (AMD EPYC).", "phonopy, phonon dispersion from given force constants (11 atoms): 2 s on 4 vCPUs (AMD EPYC).", "Together these used 124 vCPU-hours."]}}